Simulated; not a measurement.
{"formula": "MgInNpCl6", "space_group": "P-31c", "property": "magnetic ground state among collinear orders", "method": {"name": "r²SCAN+U (U = 1 eV on Np)", "program": "dft", "known_error": "Our tests don't give its error for the magnetic order of a compound of Np or Pu, and it can choose the wrong order, or give one to a crystal that really has none."}, "notes": ["The moments are spins alone, and a site's is that within a sphere whose radius is about 0.4 of its atom's shortest bond.", "The values with spin–orbit coupling rest on a further run, with no atom moved and the spins started along c. All the others leave it out. A small change in an actinide's spin doesn't show that the coupling matters little.", "The moments on neptunium are the spins alone, without the orbital moment, which opposes the spin and is usually as large or larger. The real moments on neptunium, and their order, may be quite different, or they may vanish.", "With spin–orbit coupling a gap in r²SCAN+U is usually too narrow, so it needn't be nearer the real one than the gap without."], "caution": "Some of these results are doubtful; see the notes after them.", "values": {"magnetic_order": "ferromagnetic", "kind_of_order_is_decided_in_this_method": false, "net_moment_μB_per_formula_unit": 4.0, "magnetisation_T": 0.17, "site_moments_μB": {"Np": 3.71}, "with_spin_orbit": {"sizes_of_spin_moments_μB": {"Np": 3.58}, "net_spin_moment_μB_per_formula_unit": 3.88}, "without_it_on_the_same_k_points": {"sizes_of_spin_moments_μB": {"Np": 3.71}, "net_spin_moment_μB_per_formula_unit": 4.0}, "list_of_orders": [{"order": "spins opposed in 2/3 of the Np–Np pairs at 6.95 Å and 1/3 at 7.83 Å", "energy_meV_per_magnetic_atom": -0.1}, {"order": "spins opposed in 2/3 of the Np–Np pairs at 6.95 Å and 2/3 at 7.83 Å", "energy_meV_per_magnetic_atom": 0.0}, {"order": "spins opposed in 2/3 of the Np–Np pairs at 6.95 Å and half at 7.83 Å", "energy_meV_per_magnetic_atom": 0.0}, {"order": "parallel spins", "energy_meV_per_magnetic_atom": 0}]}, "structure": {"cell": {"a": 6.947, "c": 13.443}, "sites": [["Mg", "2c", "1/3", "2/3", 0.25], ["In", "2b", 0, 0, 0], ["Np", "2d", "2/3", "1/3", 0.25], ["Cl", "12i", 0.0267, 0.3822, 0.1418]], "relaxed_in": "r²SCAN+U (U = 1 eV on Np)", "starting_structure": "a calculated one from the Alexandria database"}, "ground_state": {"method": "r²SCAN+U", "program": "dft", "energy_above_hull_meV_per_atom": 60}, "notes_on_the_results": {"notes": ["By their coarse meshes of k-points, the list's energies can be several meV off.", "The lowest orders that were compared lie within 1 meV per magnetic atom of each other, so in this method the crystal would order only below about 10 K, if at all, unless other pairs of spins couple more strongly.", "The magnetic order is undecided, since the lowest states are too close to rank with confidence. One of them has opposed spins and no net moment, and the values are for another.", "This is the lowest state found from six collinear starts. The list's distances and energies, per Np, are from rougher runs with fewer k-points, on the structure relaxed from parallel spins. The differences below zero are too small for those runs to tell, and the lowest had no final run. The list leaves out further states, from 0.0 up.", "The electrons with a U may settle in several states, and this is the lowest that a search found in this cell."]}}